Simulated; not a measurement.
{"series": "on several surfaces: ZnCl₂ binds at X–H and loses Cl as HCl", "what_changes": "the surface", "about": "These values are gathered from the members' own records, and the series may have further members that aren't given here. A pair of members is compared in the methods that have both. The methods disagree on it if two put it in opposite orders, each by more than any stated margin, and it's otherwise too close to tell if one is within that margin. Signs are counted likewise. A percentage is null where the mean size is within the margin. Agreement between methods doesn't show that they're right.", "quantities": [{"quantity": "the barrier from the lowest earlier minimum on the surface to the saddle, in eV", "methods_and_checks": ["Plane-wave PAW DFT on slabs in the DFT code, with no zero-point terms. A learned potential proposed the structures, r²SCAN+rVV10 converged them, and any other method is a single point on those. This sort of step missed our check against measurements. Against 4 measured apparent activation energies, of silanes with silica's OH and of water with Al–CH₃, with zero-point terms added, r²SCAN+rVV10 was off by 0.27 eV on average (31% of their mean size), and too low in 2. On the same structures the error was 0.26 eV (30%) in HSE06-D3(BJ), 0.28 eV (33%) in rev-vdW-DF2, 0.48 eV (56%) in RPBE. Of 5 differences over 0.3 eV between those cases, r²SCAN+rVV10 had the right sign in 3, and was off by 0.45 eV (55%) on average. One reference was measured in supercritical CO₂, and one is our slope through two measured rates. No barrier of a metal precursor, or on a nitride, was checked. As a rough test of energies, one molecule's ligand exchanges in r²SCAN+rVV10 released this share of a whole cycle's measured heat, which includes the film's condensation: 72% for Al₂O₃. RPBE has no dispersion term, so can put a state that dispersion binds, as it does a large adsorbed molecule, far too high. The methods' agreement is therefore also counted without it."], "members": [{"member": "hydroxylated bixbyite In₂O₃(111), with 3.4 bridging OH per nm²", "r²SCAN+rVV10": 2.14, "HSE06-D3(BJ)": 2.31, "rev-vdW-DF2": 1.8, "RPBE": 1.52, "ωB97M-V": 2.24}, {"member": "hydroxylated rutile SnO₂(110), with 4.7 terminal OH and 4.7 bridging OH per nm²", "note": "Its own record lists a doubt.", "r²SCAN+rVV10": 1.18, "HSE06-D3(BJ)": 1.24, "rev-vdW-DF2": 1.05, "RPBE": 1.21}, {"member": "hydroxylated β-Ga₂O₃(010), with 5.8 terminal OH and 5.8 bridging OH per nm²", "note": "Only a later part of the step has a saddle."}], "agreement": {"margin": 0.03, "all methods but RPBE": {"on_each_member's_sign": {"agree": 2, "disagree": 0}, "on_each_pair's_order": {"agree": 1, "disagree": 0}}, "all methods": {"on_each_member's_sign": {"agree": 2, "disagree": 0}, "on_each_pair's_order": {"agree": 1, "disagree": 0}}, "HSE06-D3(BJ) against r²SCAN+rVV10": {"on_each_member's_sign": {"agree": 2, "disagree": 0}, "on_each_pair's_order": {"agree": 1, "disagree": 0}, "mean_difference": 0.115, "mean_absolute_difference_as_percent_of_the_mean_size": 6.9, "mean_absolute_difference_in_changes_between_members_as_percent_of_their_mean_size": 11.5}, "rev-vdW-DF2 against r²SCAN+rVV10": {"on_each_member's_sign": {"agree": 2, "disagree": 0}, "on_each_pair's_order": {"agree": 1, "disagree": 0}, "mean_difference": -0.235, "mean_absolute_difference_as_percent_of_the_mean_size": 14.2, "mean_absolute_difference_in_changes_between_members_as_percent_of_their_mean_size": 21.9}, "RPBE against r²SCAN+rVV10": {"on_each_member's_sign": {"agree": 2, "disagree": 0}, "on_each_pair's_order": {"agree": 1, "disagree": 0}, "mean_difference": -0.295, "mean_absolute_difference_as_percent_of_the_mean_size": 19.6, "mean_absolute_difference_in_changes_between_members_as_percent_of_their_mean_size": 67.7}}}, {"quantity": "the largest rise on the whole way from the reactants to the products, any desorption included, in eV", "methods_and_checks": ["Plane-wave PAW DFT on slabs in the DFT code, with no zero-point terms. A learned potential proposed the structures, r²SCAN+rVV10 converged them, and any other method is a single point on those. This sort of step missed our check against measurements. Against 4 measured apparent activation energies, of silanes with silica's OH and of water with Al–CH₃, with zero-point terms added, r²SCAN+rVV10 was off by 0.27 eV on average (31% of their mean size), and too low in 2. On the same structures the error was 0.26 eV (30%) in HSE06-D3(BJ), 0.28 eV (33%) in rev-vdW-DF2, 0.48 eV (56%) in RPBE. Of 5 differences over 0.3 eV between those cases, r²SCAN+rVV10 had the right sign in 3, and was off by 0.45 eV (55%) on average. One reference was measured in supercritical CO₂, and one is our slope through two measured rates. No barrier of a metal precursor, or on a nitride, was checked. As a rough test of energies, one molecule's ligand exchanges in r²SCAN+rVV10 released this share of a whole cycle's measured heat, which includes the film's condensation: 72% for Al₂O₃. RPBE has no dispersion term, so can put a state that dispersion binds, as it does a large adsorbed molecule, far too high. The methods' agreement is therefore also counted without it."], "members": [{"member": "hydroxylated bixbyite In₂O₃(111), with 3.4 bridging OH per nm²", "r²SCAN+rVV10": 2.41, "HSE06-D3(BJ)": 2.44, "rev-vdW-DF2": 2.01, "RPBE": 1.52, "ωB97M-V": 2.42}, {"member": "hydroxylated rutile SnO₂(110), with 4.7 terminal OH and 4.7 bridging OH per nm²", "note": "Its own record lists a doubt.", "r²SCAN+rVV10": 1.49, "HSE06-D3(BJ)": 1.53, "rev-vdW-DF2": 1.23, "RPBE": 1.21}, {"member": "hydroxylated β-Ga₂O₃(010), with 5.8 terminal OH and 5.8 bridging OH per nm²", "note": "Only a later part of the step has a saddle."}], "agreement": {"margin": 0.03, "all methods but RPBE": {"on_each_member's_sign": {"agree": 2, "disagree": 0}, "on_each_pair's_order": {"agree": 1, "disagree": 0}}, "all methods": {"on_each_member's_sign": {"agree": 2, "disagree": 0}, "on_each_pair's_order": {"agree": 1, "disagree": 0}}, "HSE06-D3(BJ) against r²SCAN+rVV10": {"on_each_member's_sign": {"agree": 2, "disagree": 0}, "on_each_pair's_order": {"agree": 1, "disagree": 0}, "mean_difference": 0.035, "mean_absolute_difference_as_percent_of_the_mean_size": 1.8, "mean_absolute_difference_in_changes_between_members_as_percent_of_their_mean_size": 1.1}, "rev-vdW-DF2 against r²SCAN+rVV10": {"on_each_member's_sign": {"agree": 2, "disagree": 0}, "on_each_pair's_order": {"agree": 1, "disagree": 0}, "mean_difference": -0.33, "mean_absolute_difference_as_percent_of_the_mean_size": 16.9, "mean_absolute_difference_in_changes_between_members_as_percent_of_their_mean_size": 15.2}, "RPBE against r²SCAN+rVV10": {"on_each_member's_sign": {"agree": 2, "disagree": 0}, "on_each_pair's_order": {"agree": 1, "disagree": 0}, "mean_difference": -0.585, "mean_absolute_difference_as_percent_of_the_mean_size": 30.0, "mean_absolute_difference_in_changes_between_members_as_percent_of_their_mean_size": 66.3}}}, {"quantity": "the saddle's energy from the gas, in eV", "methods_and_checks": ["Plane-wave PAW DFT on slabs in the DFT code, with no zero-point terms. A learned potential proposed the structures, r²SCAN+rVV10 converged them, and any other method is a single point on those. This sort of step missed our check against measurements. Against 4 measured apparent activation energies, of silanes with silica's OH and of water with Al–CH₃, with zero-point terms added, r²SCAN+rVV10 was off by 0.27 eV on average (31% of their mean size), and too low in 2. On the same structures the error was 0.26 eV (30%) in HSE06-D3(BJ), 0.28 eV (33%) in rev-vdW-DF2, 0.48 eV (56%) in RPBE. Of 5 differences over 0.3 eV between those cases, r²SCAN+rVV10 had the right sign in 3, and was off by 0.45 eV (55%) on average. One reference was measured in supercritical CO₂, and one is our slope through two measured rates. No barrier of a metal precursor, or on a nitride, was checked. As a rough test of energies, one molecule's ligand exchanges in r²SCAN+rVV10 released this share of a whole cycle's measured heat, which includes the film's condensation: 72% for Al₂O₃. RPBE has no dispersion term, so can put a state that dispersion binds, as it does a large adsorbed molecule, far too high. The methods' agreement is therefore also counted without it."], "members": [{"member": "hydroxylated bixbyite In₂O₃(111), with 3.4 bridging OH per nm²", "r²SCAN+rVV10": -0.34, "HSE06-D3(BJ)": -0.28, "rev-vdW-DF2": -0.15, "RPBE": 0.6, "ωB97M-V": -0.17}, {"member": "hydroxylated rutile SnO₂(110), with 4.7 terminal OH and 4.7 bridging OH per nm²", "note": "Its own record lists a doubt.", "r²SCAN+rVV10": -0.45, "HSE06-D3(BJ)": -0.46, "rev-vdW-DF2": -0.1, "RPBE": 0.82}, {"member": "hydroxylated β-Ga₂O₃(010), with 5.8 terminal OH and 5.8 bridging OH per nm²", "note": "Only a later part of the step has a saddle."}], "agreement": {"margin": 0.03, "all methods but RPBE": {"on_each_member's_sign": {"agree": 2, "disagree": 0}, "on_each_pair's_order": {"agree": 0, "disagree": 1}}, "all methods": {"on_each_member's_sign": {"agree": 0, "disagree": 2}, "on_each_pair's_order": {"agree": 0, "disagree": 1}}, "HSE06-D3(BJ) against r²SCAN+rVV10": {"on_each_member's_sign": {"agree": 2, "disagree": 0}, "on_each_pair's_order": {"agree": 1, "disagree": 0}, "mean_difference": 0.025, "mean_absolute_difference_as_percent_of_the_mean_size": 8.9, "mean_absolute_difference_in_changes_between_members_as_percent_of_their_mean_size": 63.6}, "rev-vdW-DF2 against r²SCAN+rVV10": {"on_each_member's_sign": {"agree": 2, "disagree": 0}, "on_each_pair's_order": {"agree": 0, "disagree": 1}, "mean_difference": 0.27, "mean_absolute_difference_as_percent_of_the_mean_size": 68.4, "mean_absolute_difference_in_changes_between_members_as_percent_of_their_mean_size": 145.5}, "RPBE against r²SCAN+rVV10": {"on_each_member's_sign": {"agree": 0, "disagree": 2}, "on_each_pair's_order": {"agree": 0, "disagree": 1}, "mean_difference": 1.1, "mean_absolute_difference_as_percent_of_the_mean_size": 279.7, "mean_absolute_difference_in_changes_between_members_as_percent_of_their_mean_size": 300.0}}}, {"quantity": "the adsorption energy, in eV", "methods_and_checks": ["Plane-wave PAW DFT on slabs in the DFT code, with no zero-point terms. A learned potential proposed the structures, r²SCAN+rVV10 converged them, and any other method is a single point on those. This sort of step missed our check against measurements. Against 4 measured apparent activation energies, of silanes with silica's OH and of water with Al–CH₃, with zero-point terms added, r²SCAN+rVV10 was off by 0.27 eV on average (31% of their mean size), and too low in 2. On the same structures the error was 0.26 eV (30%) in HSE06-D3(BJ), 0.28 eV (33%) in rev-vdW-DF2, 0.48 eV (56%) in RPBE. Of 5 differences over 0.3 eV between those cases, r²SCAN+rVV10 had the right sign in 3, and was off by 0.45 eV (55%) on average. One reference was measured in supercritical CO₂, and one is our slope through two measured rates. No barrier of a metal precursor, or on a nitride, was checked. As a rough test of energies, one molecule's ligand exchanges in r²SCAN+rVV10 released this share of a whole cycle's measured heat, which includes the film's condensation: 72% for Al₂O₃. RPBE has no dispersion term, so can put a state that dispersion binds, as it does a large adsorbed molecule, far too high. The methods' agreement is therefore also counted without it."], "members": [{"member": "hydroxylated bixbyite In₂O₃(111), with 3.4 bridging OH per nm²", "note": "In its adsorbed state a bond of the surface's own has already changed.", "r²SCAN+rVV10": -2.48, "HSE06-D3(BJ)": -2.59, "rev-vdW-DF2": -1.94, "RPBE": -0.92, "ωB97M-V": -2.42}, {"member": "hydroxylated rutile SnO₂(110), with 4.7 terminal OH and 4.7 bridging OH per nm²", "note": "Its own record lists a doubt.", "r²SCAN+rVV10": -1.63, "HSE06-D3(BJ)": -1.7, "rev-vdW-DF2": -1.15, "RPBE": -0.39}, {"member": "hydroxylated β-Ga₂O₃(010), with 5.8 terminal OH and 5.8 bridging OH per nm²", "note": "Its own record lists a doubt. Its path starts with one bond already parted, for which no saddle was located.", "r²SCAN+rVV10": -2.01, "HSE06-D3(BJ)": -1.96, "rev-vdW-DF2": -1.55, "RPBE": -0.55, "ωB97M-V": -1.92}], "agreement": {"margin": 0.03, "all methods but RPBE": {"on_each_member's_sign": {"agree": 3, "disagree": 0}, "on_each_pair's_order": {"agree": 3, "disagree": 0}}, "all methods": {"on_each_member's_sign": {"agree": 3, "disagree": 0}, "on_each_pair's_order": {"agree": 3, "disagree": 0}}, "HSE06-D3(BJ) against r²SCAN+rVV10": {"on_each_member's_sign": {"agree": 3, "disagree": 0}, "on_each_pair's_order": {"agree": 3, "disagree": 0}, "mean_difference": -0.0433, "mean_absolute_difference_as_percent_of_the_mean_size": 3.8, "mean_absolute_difference_in_changes_between_members_as_percent_of_their_mean_size": 18.8}, "rev-vdW-DF2 against r²SCAN+rVV10": {"on_each_member's_sign": {"agree": 3, "disagree": 0}, "on_each_pair's_order": {"agree": 3, "disagree": 0}, "mean_difference": 0.493, "mean_absolute_difference_as_percent_of_the_mean_size": 24.2, "mean_absolute_difference_in_changes_between_members_as_percent_of_their_mean_size": 9.4}, "ωB97M-V against r²SCAN+rVV10": {"on_each_member's_sign": {"agree": 2, "disagree": 0}, "on_each_pair's_order": {"agree": 1, "disagree": 0}, "mean_difference": 0.075, "mean_absolute_difference_as_percent_of_the_mean_size": 3.3, "mean_absolute_difference_in_changes_between_members_as_percent_of_their_mean_size": 6.4}, "RPBE against r²SCAN+rVV10": {"on_each_member's_sign": {"agree": 3, "disagree": 0}, "on_each_pair's_order": {"agree": 3, "disagree": 0}, "mean_difference": 1.42, "mean_absolute_difference_as_percent_of_the_mean_size": 69.6, "mean_absolute_difference_in_changes_between_members_as_percent_of_their_mean_size": 37.6}}}, {"quantity": "the reaction energy, in eV", "methods_and_checks": ["Plane-wave PAW DFT on slabs in the DFT code, with no zero-point terms. A learned potential proposed the structures, r²SCAN+rVV10 converged them, and any other method is a single point on those. This sort of step missed our check against measurements. Against 4 measured apparent activation energies, of silanes with silica's OH and of water with Al–CH₃, with zero-point terms added, r²SCAN+rVV10 was off by 0.27 eV on average (31% of their mean size), and too low in 2. On the same structures the error was 0.26 eV (30%) in HSE06-D3(BJ), 0.28 eV (33%) in rev-vdW-DF2, 0.48 eV (56%) in RPBE. Of 5 differences over 0.3 eV between those cases, r²SCAN+rVV10 had the right sign in 3, and was off by 0.45 eV (55%) on average. One reference was measured in supercritical CO₂, and one is our slope through two measured rates. No barrier of a metal precursor, or on a nitride, was checked. As a rough test of energies, one molecule's ligand exchanges in r²SCAN+rVV10 released this share of a whole cycle's measured heat, which includes the film's condensation: 72% for Al₂O₃. RPBE has no dispersion term, so can put a state that dispersion binds, as it does a large adsorbed molecule, far too high. The methods' agreement is therefore also counted without it."], "members": [{"member": "hydroxylated bixbyite In₂O₃(111), with 3.4 bridging OH per nm²", "r²SCAN+rVV10": -0.07, "HSE06-D3(BJ)": -0.16, "rev-vdW-DF2": 0.06, "RPBE": 0.43, "ωB97M-V": 0.0}, {"member": "hydroxylated rutile SnO₂(110), with 4.7 terminal OH and 4.7 bridging OH per nm²", "note": "Its own record lists a doubt.", "r²SCAN+rVV10": -0.15, "HSE06-D3(BJ)": -0.17, "rev-vdW-DF2": 0.08, "RPBE": 0.45}, {"member": "hydroxylated β-Ga₂O₃(010), with 5.8 terminal OH and 5.8 bridging OH per nm²", "note": "Its own record lists a doubt.", "r²SCAN+rVV10": -0.98, "HSE06-D3(BJ)": -0.95, "rev-vdW-DF2": -0.69, "RPBE": -0.12, "ωB97M-V": -0.97}], "agreement": {"margin": 0.03, "all methods but RPBE": {"on_each_member's_sign": {"agree": 1, "disagree": 2}, "on_each_pair's_order": {"agree": 2, "disagree": 0, "too_close_to_tell": 1}}, "all methods": {"on_each_member's_sign": {"agree": 1, "disagree": 2}, "on_each_pair's_order": {"agree": 2, "disagree": 0, "too_close_to_tell": 1}}, "HSE06-D3(BJ) against r²SCAN+rVV10": {"on_each_member's_sign": {"agree": 3, "disagree": 0}, "on_each_pair's_order": {"agree": 2, "disagree": 0, "too_close_to_tell": 1}, "mean_difference": -0.0267, "mean_absolute_difference_as_percent_of_the_mean_size": 11.7, "mean_absolute_difference_in_changes_between_members_as_percent_of_their_mean_size": 13.2}, "rev-vdW-DF2 against r²SCAN+rVV10": {"on_each_member's_sign": {"agree": 1, "disagree": 2}, "on_each_pair's_order": {"agree": 2, "disagree": 0, "too_close_to_tell": 1}, "mean_difference": 0.217, "mean_absolute_difference_as_percent_of_the_mean_size": 54.2, "mean_absolute_difference_in_changes_between_members_as_percent_of_their_mean_size": 17.6}, "ωB97M-V against r²SCAN+rVV10": {"on_each_member's_sign": {"agree": 1, "disagree": 0, "too_close_to_tell": 1}, "on_each_pair's_order": {"agree": 1, "disagree": 0}, "mean_difference": 0.04, "mean_absolute_difference_as_percent_of_the_mean_size": 7.6, "mean_absolute_difference_in_changes_between_members_as_percent_of_their_mean_size": 6.6}, "RPBE against r²SCAN+rVV10": {"on_each_member's_sign": {"agree": 1, "disagree": 2}, "on_each_pair's_order": {"agree": 2, "disagree": 0, "too_close_to_tell": 1}, "mean_difference": 0.653, "mean_absolute_difference_as_percent_of_the_mean_size": 163.3, "mean_absolute_difference_in_changes_between_members_as_percent_of_their_mean_size": 39.6}}}]}